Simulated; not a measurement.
{"formula": "Cr2RhIr", "space_group": "Pmm2", "property": "plasma frequency and Fermi velocity", "method": {"name": "r²SCAN", "program": "The DFT code and BoltzTraP2 26.3.1", "known_error": "In our tests on 28 metals, its plasma frequencies missed the measured ones by 13% in the median and were mostly too high, most of all in the magnets Fe and FeSn, at 1.7 and 2.6 times the measured."}, "notes": ["BoltzTraP2 interpolated the bands from 1386 irreducible k-points. The sums over the Fermi surface are at 300 K, without spin–orbit coupling, averaged over magnetic domains. The plasma frequency is Drude's, unscreened. All electrons are taken to have one mean free path λ, which isn't calculated. Correlations that make electrons heavier are left out.", "These are the figures of the magnetic order that is given, and can change much with that order.", "The remaining notes are on the crystal's structure and ground state.", "A non-collinear magnetic order, of which none was calculated, may be lower.", "r²SCAN can give a metal moments that are too large, or that the real one lacks, and can choose the wrong order.", "r²SCAN's large moments on Cr made several metals' volumes over 5% too large in our tests."], "caution": "The crystal's structure or ground state is in some doubt; see the notes after the results.", "values": {"plasma_frequency_eV": 3.97, "rms_fermi_velocity_1e5_m_per_s": 3.39, "resistivity_times_mean_free_path_1e-16_ohm_m2": 11.6, "lowest_plasma_frequency_eV": 2.93, "highest_plasma_frequency_eV": 4.45, "resistivity_times_mean_free_path_along_best_axis_1e-16_ohm_m2": 9.63, "resistivity_times_mean_free_path_along_worst_axis_1e-16_ohm_m2": 18.5}, "structure": {"cell": {"a": 2.732, "b": 4.289, "c": 4.594}, "sites": [["Cr", "1a", 0, 0, 0], ["Cr", "1b", 0, 0.5, 0.3528], ["Rh", "1c", 0.5, 0, 0.4903], ["Ir", "1d", 0.5, 0.5, 0.8592]], "relaxed_in": "r²SCAN", "starting_structure": "a calculated one from the Alexandria database"}, "ground_state": {"method": "r²SCAN", "program": "dft", "energy_above_hull_meV_per_atom": 0, "magnetic_order": "antiferromagnetic"}, "notes_on_the_results": {"notes": ["The plasma frequency is 4.45 eV along a, 4.35 along c and 2.93 along b, with a root mean square of 3.97. On their own k-mesh, these sums have 0.71 states per eV and atom at the Fermi level.", "The resistivity times λ is 9.63 × 10⁻¹⁶ Ω m² along a, 9.89 along c and 18.5 along b, with a harmonic mean of 11.6.", "The remaining notes are on the crystal's structure and ground state.", "In its magnetic order, a distortion strains the crystal by up to 0.3% and shifts atoms by up to 0.02 Å, which is averaged out in the structure that is given."]}, "run_times": {"this_property": ["r²SCAN single point with band energies, 7 runs (8 atoms, 810 k-points, spin-polarised): from 33 s (bands at 205 k-points) to 59 s (bands at 320 k-points) on 16 vCPUs (AMD EPYC), summing to 5.1 min.", "BoltzTraP2, band interpolation and Boltzmann transport, 3 runs (8 atoms): from 9 s (14 bands, 205 irreducible k-points) to 14 s (16 bands, 1,386 irreducible k-points) on 4 vCPUs (AMD EPYC), summing to 33 s.", "Together these used 84 vCPU-minutes."]}}